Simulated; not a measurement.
{"formula": "SnGeO4", "space_group": "I4_1md", "property": "relaxed structure and formation energy", "method": {"name": "r²SCAN", "program": "dft", "known_error": "On oxides and halides in our tests, it missed measured formation enthalpies by 0.07 eV per atom and volumes by 1% on average. Its competing phases and elements may have used any of our builds. Put on one zero, their energies agreed within 0.13 meV per atom in nine of ten, but about one magnetic run in fifty ended in another state."}, "notes": ["A learned potential took the relaxation's first steps, and DFT finished it. No distortion of lower symmetry was looked for, except any that an order of spins or orbitals brings, so the crystal may be unstable against one.", "The values with spin–orbit coupling rest on a further run, with no atom moved. All the others leave it out.", "The hull is built from a list of measured and predicted phases of these elements, in the same method. Most of those were relaxed by a learned potential and then loosely by DFT, which in a few left the potential's cell as it was.", "A label such as O1 counts that element's sites, in the structure's order.", "The formation energy is relative to grey Sn, diamond Ge and O₂ molecules.", "Our list of phases has no other structure of this formula, so none was compared.", "The gap of an oxide of Zn, Cd, In or tetravalent Sn in r²SCAN is often half the real one."], "structure": {"cell": {"a": 6.506, "c": 6.074}, "sites": [["Sn", "4a", 0, 0, 0], ["Ge", "4a", 0, 0, 0.497], ["O", "8b", 0, 0.1902, 0.2671], ["O", "8b", 0, 0.1944, 0.7327]], "relaxed_in": "r²SCAN", "before_relaxation": {"source": "a calculated one from the Alexandria database", "space_group": "I4_1md", "cell": {"a": 6.614, "c": 6.152}, "sites": [["Sn", "4a", 0, 0, 0], ["Ge", "4a", 0, 0, 0.497], ["O", "8b", 0, 0.1896, 0.2668], ["O", "8b", 0, 0.1932, 0.7327]]}}, "values": {"formation_energy_eV_per_atom": -1.794, "energy_above_hull_meV_per_atom": 50, "cohesive_energy_eV_per_atom": 4.88, "band_gap_eV": 1.92, "gap_is_direct": true, "least_direct_gap_eV": 1.92, "density_g_per_cm3": 6.6, "volume_Å3_per_atom": 10.71, "magnetic_order": "none", "formation_energy_with_spin_orbit_eV_per_atom": -1.789, "band_gap_with_spin_orbit_eV": 1.93, "least_direct_gap_with_spin_orbit_eV": 1.93, "dimensions_of_bonding": 3, "is_polar": true, "nearest_neighbours_Å": {"Ge–O": 1.87, "Sn–O": 2.02}, "neighbours": {"Sn": "6 O (2 at 2.02, 2 at 2.04 and 2 at 2.06 Å) [SnO₆ octahedron, angles 75 to 105°]", "Ge": "6 O (2 at 1.87, 2 at 1.91 and 2 at 1.99 Å) [GeO₆ octahedron, angles 83 to 97°]", "O1": "1 Ge at 1.87 Å and 2 Sn at 2.02 and 2.04 Å", "O2": "2 Ge at 1.91 and 1.99 Å and 1 Sn at 2.06 Å"}, "shortest_distances_of_other_pairs_Å": {"Sn–Ge": 3.02, "Sn–Sn": 3.59, "Ge–Ge": 3.59}, "lowest_mixture_of_other_formulas": [{"formula": "GeO2", "space_group": "P4_2/mnm", "share_of_atoms": 0.5, "formation_energy_eV_per_atom": -1.818, "structure_is_from": "the Materials Project"}, {"formula": "SnO2", "space_group": "P4_2/mnm", "share_of_atoms": 0.5, "formation_energy_eV_per_atom": -1.869, "structure_is_from": "the Materials Project"}], "energy_above_that_mixture_meV_per_atom": 50}, "notes_on_the_results": {"notes": ["Through its 6 O, Sn shares edges with 2 Ge, and corners with 4 Sn (Sn–O–Sn 124°) and 4 Ge. Through its 6 O, Ge shares edges with 2 Sn, and corners with 4 Sn and 4 Ge (Ge–O–Ge 134°).", "No moments survive from a start with parallel spins.", "The band gap is direct, at Γ."]}, "run_times": {"relaxation_and_ground_state": ["The learned potential PET-MAD, first guess at the structure, which DFT may not use (12 atoms): 11 s on 4 vCPUs (AMD EPYC).", "r²SCAN single point, 3 runs (12 atoms): from 6 s (45 k-points) to 10 s (7×7×7 k-mesh) on 4 vCPUs (AMD EPYC), summing to 25 s.", "r²SCAN relaxation (12 atoms, 4×4×4 k-mesh, 5 steps): 8 s on 4 vCPUs (AMD EPYC).", "r²SCAN single point with band energies, 2 runs (12 atoms, 4×4×4 k-mesh): 5 s (bands at 3 k-points) and 11 s (bands at 59 k-points) on 4 vCPUs (AMD EPYC).", "r²SCAN+SOC single point with band energies (12 atoms, 45 k-points, bands at 7 k-points): 13 s on 4 vCPUs (AMD EPYC).", "Together these used 4.9 vCPU-minutes."]}}